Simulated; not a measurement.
{"material": "amorphous Zn₆₀In₂₄W₁₆ oxide", "nominal_atomic_percent": {"In": 9.84, "O": 59.02, "W": 6.56, "Zn": 24.59}, "how_its_cells_were_made": "The learned potential PET-MAD-S 1.6 cooled 6 melts of about 102 atoms (starting temperature 2700 to 3300 K) at 59 to 72 K/ps, with its pressure corrected to DFT's, to 45% of their starting temperature, and then to 300 K in a few ps. VASP, in r²SCAN+rVV10 without spin, then relaxed each glass's atoms and volume at 0 K. Springs kept the hot anions from pairing. So fast a quench leaves more disorder than a real glass has, and the composition may really crystallise or unmix.", "cell": "Number 5 of 6. One cell's values scatter about the glass's.", "atoms_in_the_cell": {"In": 10, "O": 58, "W": 6, "Zn": 25}, "structure": {"method": "A learned potential's quench, last relaxed in r²SCAN+rVV10 by our DFT code.", "cubic_cell_side_angstrom": 10.778, "positions_angstrom": {"In": [[0.45, 1.76, 0.95], [3.08, 4.45, 4.97], [8.04, 5.81, 4.47], [7.99, 8.93, 6.57], [6.46, 0.89, 7.45], [0.18, 4.74, 8.94], [6.33, 3.16, 5.09], [5.08, 0.32, 4.21], [2.77, 8.33, 4.6], [3.77, 2.76, 2.19]], "O": [[7.7, 3.9, 3.65], [4.73, 2.36, 3.95], [8.49, 5.12, 1.32], [2.35, 6.41, 5.64], [3.08, 10.18, 8.17], [2.48, 0.34, 0.08], [1.16, 5.95, 1.77], [6.88, 1.11, 5.33], [3.96, 2.72, 0.15], [6.58, 6.6, 3.02], [10.58, 2.96, 7.89], [3.23, 10.28, 3.83], [9.91, 3.09, 2.04], [5.8, 4.58, 9.22], [8.87, 8.43, 8.4], [0.05, 10.71, 1.89], [3.63, 7.36, 2.9], [6.72, 7.28, 10.48], [6.38, 9.53, 7.83], [1.36, 0.76, 6.46], [9.02, 9.69, 4.94], [8.44, 0.75, 7.99], [4.78, 9.62, 10.33], [3.21, 2.71, 6.23], [4.57, 0.41, 6.38], [6.09, 3.8, 1.67], [2.35, 8.17, 0.62], [7.99, 9.98, 0.13], [0.21, 9.03, 6.94], [10.59, 6.31, 7.38], [5.06, 0.78, 1.38], [7.13, 7.42, 5.48], [7.16, 6.31, 7.86], [2.86, 1.9, 8.72], [1.01, 3.41, 10.45], [5.48, 1.28, 9.35], [4.63, 8.38, 5.5], [6.42, 9.87, 3.21], [7.82, 1.54, 2.54], [0.05, 9.14, 9.85], [4.55, 7.1, 7.98], [2.21, 4.82, 8.41], [7.9, 4.5, 6.16], [0.88, 9.06, 4.13], [3.79, 5.8, 0.24], [10.23, 1.46, 4.69], [9.92, 6.48, 4.3], [10.32, 1.08, 9.98], [3.43, 4.73, 2.85], [7.78, 2.61, 0.1], [1.84, 1.99, 2.56], [5.16, 5.02, 5.17], [9.3, 7.84, 1.84], [6.22, 3.0, 7.26], [0.97, 3.99, 5.02], [10.13, 6.44, 9.92], [1.8, 7.68, 8.72], [8.59, 4.18, 8.94]], "W": [[8.04, 3.31, 1.81], [2.76, 6.68, 1.46], [3.0, 1.13, 7.08], [4.28, 0.55, 10.56], [0.06, 7.93, 8.3], [7.18, 4.52, 7.9]], "Zn": [[1.65, 10.64, 2.9], [9.91, 8.31, 3.68], [2.1, 9.42, 9.82], [10.15, 6.15, 1.16], [8.29, 6.81, 9.46], [7.06, 10.76, 1.62], [6.63, 9.14, 9.78], [5.15, 6.4, 9.68], [4.48, 9.04, 7.44], [0.09, 10.4, 5.38], [0.36, 2.87, 3.56], [0.04, 2.55, 6.13], [5.45, 6.66, 6.26], [9.89, 9.4, 0.89], [6.0, 8.2, 3.97], [0.44, 5.85, 5.5], [8.95, 2.23, 9.14], [5.32, 5.19, 2.9], [2.91, 3.88, 9.88], [0.97, 1.9, 9.01], [5.86, 3.18, 10.54], [9.19, 10.35, 9.33], [7.55, 6.98, 1.43], [2.81, 6.38, 7.59], [8.47, 0.73, 4.23]]}}, "density": {"method": "The volume that VASP's r²SCAN+rVV10 gave after the learned potential's quench.", "known_error": "It was 4% from the measured density (root mean square) in 45 oxide glasses and dense films.", "g_per_cm3": 6.38}, "thermal_conductivity": {"method": "Calculated by the harmonic theory of Allen and Feldman, in r²SCAN+rVV10 without spin, by our plane-wave PAW DFT code. That relaxed the cell's atoms again at its volume, to 0.003 eV/Å, and found its force constants by perturbation theory, at 500 eV and Γ. They were interpolated to 4×4×4 wavevectors, with the long-ranged forces of the Born charges. A mode's diffusivity sums its couplings to the others by the heat flux, and we gave that sum's delta function a Gaussian's standard deviation of 0.98 meV, which is four spacings of the lower half of the modes. The modes have Bose–Einstein statistics, and the structure is frozen at every temperature. Anharmonicity, the long free paths of sound waves, any electrons' heat and a film's interfaces are left out.", "known_error": "It usually reads low, and it failed its check on films. For about 55 bulk oxide glasses at room temperature, it gave a median 0.8 of the measured value, and 0.65 to 1.1 for eight in ten. About a quarter of those were measured as diffusivities, which we multiplied by our own heat capacities. For 19 oxide and nitride films the median was 0.8 too, but that range was 0.5 to 1.6, and it predicted the changes between one laboratory's films no better than assuming none. In–Zn and In–Ga–Zn oxides read 0.45 to 0.75, and no oxide of Hf or Zr could be checked. Other temperatures are nearly unchecked, and the cold values can be much lower still, as Si₃N₄'s was at 100 K.", "at_300_k_w_per_m_k": 0.711, "along_x_y_and_z_at_300_k_w_per_m_k": [0.698, 0.705, 0.73], "by_temperature_w_per_m_k": {"100 K": 0.421, "150 K": 0.54, "200 K": 0.619, "250 K": 0.674, "300 K": 0.711, "400 K": 0.757, "500 K": 0.782, "600 K": 0.797}}, "dielectric_response": {"method": "Perturbation theory in r²SCAN+rVV10 by our DFT code, on a shifted 2×2×2 mesh, with the ions' part from the harmonic modes at Γ. One soft mode can dominate that part in a cell.", "known_error": "These weren't themselves checked against measurements. In 356 oxide cells both constants were a median 2% above those of a method in VASP, whose static constant erred by about 25% against measured oxides. That one was 1.6 to 1.8 times too high for five of nine films with much La or Zr, and only 0.4 to 0.6 of the four highest measured constants, those of Nb₂O₅, SrTa₂O₆, LaLuO₃ and a bismuth borate.", "electronic_dielectric_constant": 4.28, "static_dielectric_constant": 15.3, "mean_born_charges_e": {"In": 3.31, "O": -2.1, "W": 5.64, "Zn": 2.2}}, "run_times": ["r²SCAN+rVV10 relaxation, perturbation theory with a field and Allen–Feldman sums in our DFT code (99 atoms): 583 s on 16 vCPUs (AMD EPYC)."]}